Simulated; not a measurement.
{"material": "amorphous La₀.₆Ca₀.₄O₁.₃ on GaN", "family": "amorphous insulators on GaN and silicon carbide", "design": {"channel": "GaN", "host": "La", "guest": "Ca", "share": 0.4, "nitrogen": 0}, "what": "one cell of amorphous La₀.₆Ca₀.₄O₁.₃", "formula": "Ca17La26O56", "method": "Quenched from the melt with the learned potential PET-MAD, which also gave the vibrations, and relaxed with its cell in r²SCAN (our DFT code). The gap with vibrations is from one snapshot, so its difference from the gap at rest is noisy. A gap is at Γ. It passes over one filled level for every 20 anions, and up to as many empty ones that are spread over fewer than ten atoms. The optical permittivity is from r²SCAN in VASP.", "check_against_measurements": {"summary": "Barriers for holes were compared with 18 photoemission values from three groups, mostly of simple oxides on GaN. A change of insulator within one group's values was 0.63 eV off, against 1.03 eV for predicting no change, but among the metal oxides alone it was hardly better than predicting no change. Barriers for electrons failed the same check (1.6 eV off, no better than no change), and oxynitrides, the interface's own dipole and the other properties are unchecked.", "properties": {"barrier for holes": {"bar": "missed, with an error in a change of 0.63 eV, where 0.5 was allowed and predicting no change gives 1.03", "least_change_taken_as_resolved": "0.65 eV"}}, "failed": {"barrier for electrons": "an error in a change of 1.63 eV, against a bar of 0.50 and 1.60 for predicting no change"}}, "known_limit": "Against 12 measured cases on GaN and SiC, ten of this method's conduction edges were within about 0.8 eV, as often high as low. MgO's was about 3 eV too low, and that of an oxide of Al and Ti 1.5 eV too high. So a change in the barrier for electrons between insulators was no better than predicting none.", "caveats": ["By our own rule, a cell is partly crystallised if its cations' strongest Bragg peak is over half a perfect crystal's. Glassy ones have 0.15 to 0.4 of it, and some lie between.", "The hybrid's gaps of these glasses can miss those of real films by about 2 eV either way. Silica's is 9.9 eV against a measured 8.9 (Afanas'ev and Stesmans, 2000), and MgO's barriers on GaN are 2.3 eV for holes and 0.1 for electrons, against a measured 1.2 and 2.8 (Supardan and colleagues, 2019)."], "quench_ps": 13.8, "partly_crystallised": false, "density_g_cm3": 4.827, "optical_permittivity_zz": 3.752, "gap_ev": {"r2scan": 3.222, "hse06": 4.19, "dielectric_dependent_pbe0": 5.06, "dielectric_dependent_pbe0_with_vibrations": 4.759}, "cations": {"Ca": {"anions_around": 5.059, "median_bond_angstrom": 2.329}, "La": {"anions_around": 5.846, "median_bond_angstrom": 2.442}}, "largest_force_left_ev_angstrom": 0.036, "structure_from_learned_potential": {"lattice_angstrom": [[12.189, 0.0, 0.0], [0.0, 12.189, 0.0], [0.0, 0.0, 12.189]], "sites_fractional": [["O", 0.0567, 0.2665, 0.9014], ["La", 0.2001, 0.6393, 0.1554], ["O", 0.1114, 0.5429, 0.304], ["O", 0.1294, 0.7453, 0.9961], ["La", 0.4005, 0.8036, 0.3846], ["La", 0.861, 0.7439, 0.543], ["O", 0.0248, 0.9548, 0.428], ["La", 0.9262, 0.5788, 0.3181], ["O", 0.799, 0.3903, 0.9459], ["O", 0.1741, 0.5025, 0.007], ["Ca", 0.1886, 0.2409, 0.5086], ["O", 0.2116, 0.7708, 0.7488], ["La", 0.3446, 0.4078, 0.0067], ["O", 0.1692, 0.0007, 0.9353], ["O", 0.2759, 0.3925, 0.4367], ["Ca", 0.6163, 0.3382, 0.9107], ["Ca", 0.0801, 0.8715, 0.8413], ["La", 0.921, 0.2092, 0.2729], ["O", 0.898, 0.8234, 0.8768], ["Ca", 0.9358, 0.0603, 0.5574], ["O", 0.3314, 0.2749, 0.8642], ["O", 0.4042, 0.7063, 0.0304], ["La", 0.1843, 0.0077, 0.3155], ["Ca", 0.5143, 0.6057, 0.8936], ["O", 0.5459, 0.2451, 0.7673], ["O", 0.3627, 0.5162, 0.8388], ["O", 0.4219, 0.9351, 0.948], ["O", 0.3213, 0.2273, 0.6342], ["O", 0.6507, 0.5361, 0.2507], ["La", 0.6062, 0.5881, 0.6111], ["La", 0.4301, 0.1555, 0.185], ["O", 0.9842, 0.5576, 0.8651], ["Ca", 0.9549, 0.6985, 0.9885], ["O", 0.79, 0.0631, 0.239], ["O", 0.682, 0.9372, 0.9591], ["O", 0.2783, 0.0418, 0.1493], ["La", 0.5461, 0.8394, 0.0694], ["O", 0.2461, 0.8175, 0.2412], ["O", 0.8464, 0.7613, 0.3403], ["La", 0.1361, 0.1475, 0.0492], ["La", 0.9999, 0.4169, 0.0071], ["Ca", 0.8517, 0.9572, 0.7634], ["Ca", 0.9125, 0.9286, 0.2842], ["O", 0.808, 0.197, 0.4627], ["O", 0.7529, 0.5801, 0.4707], ["O", 0.668, 0.6778, 0.9961], ["La", 0.1824, 0.591, 0.8258], ["O", 0.2888, 0.699, 0.4997], ["Ca", 0.388, 0.8308, 0.7941], ["La", 0.8178, 0.5095, 0.7789], ["O", 0.2732, 0.9361, 0.4749], ["O", 0.3233, 0.5032, 0.1895], ["O", 0.3142, 0.1612, 0.3702], ["O", 0.0374, 0.299, 0.1494], ["O", 0.5207, 0.9509, 0.4475], ["O", 0.062, 0.2596, 0.3835], ["O", 0.1979, 0.4546, 0.6832], ["La", 0.6829, 0.2337, 0.6285], ["Ca", 0.4405, 0.3019, 0.4323], ["O", 0.7664, 0.6727, 0.6948], ["O", 0.5555, 0.4127, 0.5365], ["O", 0.5463, 0.7446, 0.7557], ["Ca", 0.6677, 0.7004, 0.3445], ["O", 0.2827, 0.2675, 0.121], ["O", 0.835, 0.3685, 0.6638], ["La", 0.1416, 0.8338, 0.5661], ["O", 0.8059, 0.1258, 0.7253], ["Ca", 0.6427, 0.0893, 0.3656], ["La", 0.5953, 0.8803, 0.6079], ["O", 0.6168, 0.4847, 0.7827], ["La", 0.191, 0.3627, 0.2656], ["O", 0.5451, 0.1877, 0.0091], ["O", 0.0349, 0.0566, 0.1978], ["La", 0.3951, 0.0691, 0.5437], ["La", 0.7252, 0.5222, 0.0793], ["O", 0.042, 0.2197, 0.6287], ["Ca", 0.4815, 0.5867, 0.1673], ["O", 0.7799, 0.9114, 0.5962], ["La", 0.1918, 0.5485, 0.5059], ["O", 0.0143, 0.9316, 0.6761], ["O", 0.5602, 0.7306, 0.4954], ["O", 0.5645, 0.2601, 0.2954], ["O", 0.4519, 0.9798, 0.7056], ["O", 0.9105, 0.5737, 0.1246], ["La", 0.6827, 0.4012, 0.3787], ["Ca", 0.9347, 0.3271, 0.5122], ["La", 0.6968, 0.0818, 0.0688], ["Ca", 0.7178, 0.778, 0.8551], ["O", 0.5384, 0.4668, 0.0265], ["Ca", 0.1754, 0.2758, 0.7573], ["La", 0.4399, 0.112, 0.8591], ["O", 0.0314, 0.6666, 0.5212], ["O", 0.5228, 0.75, 0.2421], ["O", 0.563, 0.0126, 0.1748], ["La", 0.2673, 0.8803, 0.0476], ["Ca", 0.9259, 0.245, 0.7726], ["O", 0.5538, 0.1679, 0.5129], ["La", 0.4119, 0.3793, 0.7099], ["O", 0.866, 0.3996, 0.3389]]}, "structure_after_r2scan": {"lattice_angstrom": [[12.076, -0.146, 0.271], [-0.146, 12.37, -0.074], [0.271, -0.074, 11.959]], "sites_fractional": [["O", 0.0618, 0.2823, 0.9027], ["La", 0.2227, 0.6434, 0.1491], ["O", 0.1119, 0.5457, 0.3032], ["O", 0.1282, 0.7447, 0.9968], ["La", 0.4113, 0.8214, 0.3767], ["La", 0.8763, 0.7774, 0.5456], ["O", 0.0193, 0.9372, 0.4218], ["La", 0.9231, 0.5772, 0.3301], ["O", 0.8146, 0.3985, 0.929], ["O", 0.1779, 0.5038, 0.0056], ["Ca", 0.1881, 0.2392, 0.5087], ["O", 0.2078, 0.7688, 0.739], ["La", 0.3471, 0.4032, 0.998], ["O", 0.1635, 0.0045, 0.9218], ["O", 0.2529, 0.3921, 0.4337], ["Ca", 0.6421, 0.3172, 0.9033], ["Ca", 0.0724, 0.8689, 0.8331], ["La", 0.92, 0.1963, 0.2714], ["O", 0.8955, 0.8327, 0.8967], ["Ca", 0.9538, 0.0522, 0.5536], ["O", 0.3205, 0.2535, 0.8716], ["O", 0.3965, 0.682, 0.036], ["La", 0.1785, 0.0274, 0.3158], ["Ca", 0.5127, 0.5969, 0.8902], ["O", 0.5552, 0.2282, 0.7674], ["O", 0.3644, 0.5018, 0.8175], ["O", 0.4112, 0.9213, 0.9452], ["O", 0.3282, 0.248, 0.6214], ["O", 0.6546, 0.5225, 0.2527], ["La", 0.6054, 0.6032, 0.6091], ["La", 0.4356, 0.1606, 0.1824], ["O", 0.9778, 0.57, 0.8676], ["Ca", 0.9514, 0.7022, 0.9997], ["O", 0.7888, 0.0583, 0.228], ["O", 0.674, 0.9259, 0.9411], ["O", 0.2763, 0.0545, 0.1411], ["La", 0.5334, 0.8331, 0.0673], ["O", 0.2635, 0.8265, 0.2358], ["O", 0.8457, 0.764, 0.3456], ["La", 0.1409, 0.1579, 0.0348], ["La", 0.9983, 0.4268, 0.0127], ["Ca", 0.8344, 0.9756, 0.8083], ["Ca", 0.9108, 0.9238, 0.2703], ["O", 0.8191, 0.1722, 0.4666], ["O", 0.7492, 0.5708, 0.47], ["O", 0.6587, 0.6729, 0.001], ["La", 0.1792, 0.592, 0.8232], ["O", 0.2914, 0.7087, 0.483], ["Ca", 0.382, 0.8277, 0.788], ["La", 0.8301, 0.5084, 0.7552], ["O", 0.2757, 0.9519, 0.4741], ["O", 0.3266, 0.4947, 0.1905], ["O", 0.3245, 0.1652, 0.3735], ["O", 0.0329, 0.2974, 0.1466], ["O", 0.5341, 0.9704, 0.4564], ["O", 0.0668, 0.203, 0.3838], ["O", 0.1494, 0.4691, 0.6765], ["La", 0.7012, 0.178, 0.6372], ["Ca", 0.4286, 0.3173, 0.4249], ["O", 0.7764, 0.6857, 0.688], ["O", 0.5263, 0.4439, 0.5271], ["O", 0.5439, 0.7424, 0.7574], ["Ca", 0.6721, 0.691, 0.3405], ["O", 0.2828, 0.2718, 0.122], ["O", 0.8222, 0.3379, 0.6659], ["La", 0.1523, 0.8308, 0.5546], ["O", 0.7853, 0.1411, 0.8616], ["Ca", 0.6446, 0.0967, 0.3577], ["La", 0.5987, 0.8876, 0.6151], ["O", 0.6309, 0.4866, 0.7732], ["La", 0.1831, 0.3692, 0.2583], ["O", 0.5471, 0.1831, 0.0073], ["O", 0.0357, 0.0497, 0.1871], ["La", 0.4027, 0.0829, 0.543], ["La", 0.7235, 0.5182, 0.071], ["O", 0.0386, 0.2075, 0.6414], ["Ca", 0.4889, 0.5736, 0.1699], ["O", 0.7666, 0.9839, 0.6333], ["La", 0.1875, 0.554, 0.501], ["O", 0.9947, 0.9048, 0.6644], ["O", 0.5722, 0.7473, 0.4922], ["O", 0.5691, 0.2612, 0.2927], ["O", 0.4508, 0.981, 0.7025], ["O", 0.903, 0.5728, 0.1309], ["La", 0.6833, 0.3969, 0.394], ["Ca", 0.9377, 0.3075, 0.518], ["La", 0.6991, 0.0739, 0.0485], ["Ca", 0.7219, 0.7673, 0.8558], ["O", 0.5421, 0.4543, 0.0156], ["Ca", 0.1797, 0.2956, 0.7541], ["La", 0.4333, 0.1047, 0.8683], ["O", 0.0224, 0.6709, 0.5108], ["O", 0.5266, 0.7404, 0.2409], ["O", 0.5519, 0.006, 0.1693], ["La", 0.2477, 0.8937, 0.0481], ["Ca", 0.9178, 0.2514, 0.8006], ["O", 0.5642, 0.2025, 0.5188], ["La", 0.4531, 0.3671, 0.7009], ["O", 0.8772, 0.3899, 0.3583]]}, "run_times": ["r²SCAN and HSE06 on the channel's crystal in our DFT code (4 atoms): 11 s on 16 vCPUs (Intel Xeon).", "melt, quench and vibrations of the glass with PET-MAD, 6 runs (99 atoms): 762 to 4,415 s each on 4 vCPUs (AMD EPYC, Intel Xeon).", "r²SCAN relaxation of the glass in our DFT code, 6 runs (99 atoms): 246 to 858 s each on 16 vCPUs (AMD EPYC, Intel Xeon).", "levels of the glass in our DFT code, once with HSE06 and twice with dielectric-dependent PBE0, 6 runs (99 atoms): 327 to 1,084 s each on 16 vCPUs (AMD EPYC, Intel Xeon).", "melt and quench of the insulator on the channel with PET-MAD, 10 runs (276 atoms): 715 to 1,442 s each on 16 vCPUs (AMD EPYC, Intel Xeon).", "r²SCAN relaxation of the stack in our DFT code, 10 runs (366 atoms): 566 to 914 s each on 16 vCPUs (AMD EPYC, Intel Xeon)."]}